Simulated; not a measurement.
{"series": "Ni(tmeda)Cl2* + SiCl3* → Ni(tmeda)Cl* + SiCl4* (tmeda is tetramethylethylenediamine, C6H16N2), on the clean faces of conductors", "what_changes": "the face", "about": "These values are gathered from the members' own records, and the series may have further members that aren't given here. A pair of members is compared in the methods that have both. The methods disagree on it if two put it in opposite orders, each by more than any stated margin, and it's otherwise too close to tell if one is within that margin. Signs are counted likewise. A percentage is null where the mean size is within the margin. Agreement between methods doesn't show that they're right.", "quantities": [{"quantity": "the reaction's energy, in eV", "methods_and_checks": ["Plane-wave PAW DFT. rev-vdW-DF2 made the structures and vibrations, from starts that learned potentials proposed, and r²SCAN+rVV10, optB88-vdW and RPBE are single points on those structures. optB88-vdW is close kin to rev-vdW-DF2, so their agreement shows little, and RPBE has no dispersion, so it binds large fragments too weakly. A star marks what is adsorbed. Each fragment is alone in its cell on a clean face, where a film that grows is crowded and rough. Energies are electronic, with no zero-point energy unless they say so. Against 9 binding energies of H, O and small molecules on Ru, Rh and Ir, derived from measurements, the mean absolute error was 0.33 eV (29% of the mean size) in rev-vdW-DF2, 0.49 (43%) in r²SCAN+rVV10, 0.33 (29%) in optB88-vdW and 0.29 (25%) in RPBE. In rev-vdW-DF2, all of them were too strong. RPBE's error is mostly that of NH₃ and two alkanes, which it binds too weakly or not at all. In rev-vdW-DF2, 7 differences between them of over 0.2 eV (0.61 on average) were 25% off, and 100% had the right sign. So rev-vdW-DF2 missed our pass mark (0.2 eV and 25%, with differences under 50% off and 85% right in sign). Trends between faces are barely tested. No measured case had a halogen, a precursor or a large ligand, or was on Mo or a compound. In all 26 whole reactions that were checked against tabulated enthalpies (of metal halides, carbonyls and RuO₄), all four methods put the way from the gaseous precursor to the film too far uphill, by a mean 1.6 to 1.9 eV a molecule (47% to 57% of the mean size). Their spread doesn't show this error, and how it's shared among the steps is unknown."], "members": [{"member": "NiSi(010)", "note": "SiCl4* is taken as it lands from the gas, with no full bond from its Si to the slab. A form with one may be much lower, and may be the one in which it lands on another face. ", "rev-vdW-DF2": 0.55, "r²SCAN+rVV10": 0.64, "optB88-vdW": 0.5, "RPBE": 0.14}, {"member": "NiSi(111)", "note": "SiCl4* is taken as it lands from the gas, with no full bond from its Si to the slab. A form with one may be much lower, and may be the one in which it lands on another face.", "rev-vdW-DF2": -0.82, "r²SCAN+rVV10": -0.6, "optB88-vdW": -0.65, "RPBE": -0.76}, {"member": "NiSi₂(111)", "note": "Ni(tmeda)Cl2* is taken as it lands from the gas, with no full bond from its Ni to the slab. A form with one may be much lower, and may be the one in which it lands on another face. SiCl4* is taken as it lands from the gas, with no full bond from its Si to the slab. A form with one may be much lower, and may be the one in which it lands on another face.", "rev-vdW-DF2": -0.71, "r²SCAN+rVV10": -0.43, "optB88-vdW": -0.61, "RPBE": -0.61}, {"member": "δ-Ni₂Si(100)", "note": "Ni(tmeda)Cl2* is taken as it lands from the gas, with no full bond from its Ni to the slab. A form with one may be much lower, and may be the one in which it lands on another face. SiCl4* is taken as it lands from the gas, with no full bond from its Si to the slab. A form with one may be much lower, and may be the one in which it lands on another face.", "rev-vdW-DF2": -0.23, "r²SCAN+rVV10": -0.26, "optB88-vdW": -0.08, "RPBE": 0.09}], "agreement": {"margin": 0.05, "all methods but RPBE": {"on_each_member's_sign": {"agree": 4, "disagree": 0}, "on_each_pair's_order": {"agree": 5, "disagree": 0, "too_close_to_tell": 1}}, "all methods": {"on_each_member's_sign": {"agree": 3, "disagree": 1}, "on_each_pair's_order": {"agree": 4, "disagree": 0, "too_close_to_tell": 2}}, "r²SCAN+rVV10 against rev-vdW-DF2": {"on_each_member's_sign": {"agree": 4, "disagree": 0}, "on_each_pair's_order": {"agree": 6, "disagree": 0}, "mean_difference": 0.14, "mean_absolute_difference_as_percent_of_the_mean_size": 26.8, "mean_absolute_difference_in_changes_between_members_as_percent_of_their_mean_size": 23.1}, "optB88-vdW against rev-vdW-DF2": {"on_each_member's_sign": {"agree": 4, "disagree": 0}, "on_each_pair's_order": {"agree": 5, "disagree": 0, "too_close_to_tell": 1}, "mean_difference": 0.0925, "mean_absolute_difference_as_percent_of_the_mean_size": 20.3, "mean_absolute_difference_in_changes_between_members_as_percent_of_their_mean_size": 15.5}, "RPBE against rev-vdW-DF2": {"on_each_member's_sign": {"agree": 3, "disagree": 1}, "on_each_pair's_order": {"agree": 5, "disagree": 0, "too_close_to_tell": 1}, "mean_difference": 0.0175, "mean_absolute_difference_as_percent_of_the_mean_size": 38.5, "mean_absolute_difference_in_changes_between_members_as_percent_of_their_mean_size": 48.6}}}, {"quantity": "the barrier, as the rise from the reactants to the highest of them, the top and the products, in eV", "methods_and_checks": ["Plane-wave PAW DFT. rev-vdW-DF2 made the structures and vibrations, from starts that learned potentials proposed, and r²SCAN+rVV10, optB88-vdW and RPBE are single points on those structures. optB88-vdW is close kin to rev-vdW-DF2, so their agreement shows little, and RPBE has no dispersion, so it binds large fragments too weakly. A star marks what is adsorbed. Each fragment is alone in its cell on a clean face, where a film that grows is crowded and rough. Energies are electronic, with no zero-point energy unless they say so. Against 15 barriers of small molecules on Ru, Rh, Ir and NiAl, derived from measurements (three are those of functionals that match molecular beams, one of them RPBE), the mean absolute error was 0.41 eV (46% of the mean size) in rev-vdW-DF2, 0.50 (55%) in r²SCAN+rVV10, 0.35 (39%) in optB88-vdW and 0.16 (18%) in RPBE. On average rev-vdW-DF2 put the 7 from the gas 0.56 eV (77%) too low, the 5 splittings on the surface 0.29 eV (31%) too low and the 3 recombinations 0.28 eV (22%) too high. In rev-vdW-DF2, 29 differences between them of over 0.2 eV (0.87 on average) were 58% off, and 86% had the right sign. So rev-vdW-DF2 missed our pass mark (0.2 eV and 25%, with differences under 50% off and 85% right in sign). RPBE met it. Trends between faces are barely tested. No measured case had a halogen, a precursor or a large ligand, or was on Mo or a silicide. In all 26 whole reactions that were checked against tabulated enthalpies (of metal halides, carbonyls and RuO₄), all four methods put the way from the gaseous precursor to the film too far uphill, by a mean 1.6 to 1.9 eV a molecule (47% to 57% of the mean size). Their spread doesn't show this error, and how it's shared among the steps is unknown."], "members": [{"member": "NiSi(010)", "note": "SiCl4* is taken as it lands from the gas, with no full bond from its Si to the slab. A form with one may be much lower, and may be the one in which it lands on another face. ", "r²SCAN+rVV10": 1.88, "optB88-vdW": 1.49, "RPBE": 1.73}, {"member": "NiSi(111)", "note": "On the lowest proposed path DFT couldn't converge this step's saddle, so the barrier is only an estimate, which may be too high or too low. SiCl4* is taken as it lands from the gas, with no full bond from its Si to the slab. A form with one may be much lower, and may be the one in which it lands on another face. ", "r²SCAN+rVV10": 0.59, "optB88-vdW": 0.5, "RPBE": 0.85}, {"member": "NiSi₂(111)", "note": "On the lowest proposed path DFT couldn't converge this step's saddle, so the barrier is only an estimate, which may be too high or too low. Ni(tmeda)Cl2* is taken as it lands from the gas, with no full bond from its Ni to the slab. A form with one may be much lower, and may be the one in which it lands on another face. SiCl4* is taken as it lands from the gas, with no full bond from its Si to the slab. A form with one may be much lower, and may be the one in which it lands on another face. ", "rev-vdW-DF2": 0.51, "r²SCAN+rVV10": 0.62, "optB88-vdW": 0.53, "RPBE": 0.94}, {"member": "δ-Ni₂Si(100)", "note": "On the lowest proposed path DFT couldn't converge this step's saddle, so the barrier is only an estimate, which may be too high or too low. Further bonds part past its top. Ni(tmeda)Cl2* is taken as it lands from the gas, with no full bond from its Ni to the slab. A form with one may be much lower, and may be the one in which it lands on another face. SiCl4* is taken as it lands from the gas, with no full bond from its Si to the slab. A form with one may be much lower, and may be the one in which it lands on another face.", "rev-vdW-DF2": 0.81, "r²SCAN+rVV10": 0.55, "optB88-vdW": 0.78, "RPBE": 1.07}]}]}